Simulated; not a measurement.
{"formula": "La2CSe", "space_group": "R-3m", "property": "relaxed structure and formation energy", "method": {"name": "r²SCAN", "program": "dft", "known_error": "On compounds other than oxides and halides in our tests, it missed measured formation enthalpies by 0.06 eV per atom and volumes by 1.6% on average. Its competing phases and elements may have used any of our builds. Put on one zero, their energies agreed within 0.13 meV per atom in nine of ten, but about one magnetic run in fifty ended in another state."}, "notes": ["A learned potential took the relaxation's first steps, and DFT finished it. No distortion of lower symmetry was looked for, except any that an order of spins or orbitals brings, so the crystal may be unstable against one.", "The hull is built from a list of measured and predicted phases of these elements, in the same method. Most of those were relaxed by a learned potential and then loosely by DFT, which in a few left the potential's cell as it was.", "Our list of phases has no other structure of this formula, so none was compared."], "caution": "Some of these results are doubtful; see the notes after them.", "structure": {"cell": {"a": 4.043, "c": 21.095}, "sites": [["La", "6c", 0, 0, 0.2642], ["C", "3a", 0, 0, 0], ["Se", "3b", 0, 0, 0.5]], "relaxed_in": "r²SCAN", "before_relaxation": {"source": "a calculated one from the Alexandria database", "space_group": "R-3m", "cell": {"a": 4.038, "c": 21.054}, "sites": [["La", "6c", 0, 0, 0.2641], ["C", "3a", 0, 0, 0], ["Se", "3b", 0, 0, 0.5]]}}, "values": {"formation_energy_eV_per_atom": -1.231, "energy_above_hull_meV_per_atom": 57, "cohesive_energy_eV_per_atom": 5.73, "band_gap_eV": 0.0, "states_at_fermi_level_per_eV_per_atom": 0.04, "unenhanced_sommerfeld_coefficient_mJ_per_K2_per_mol_of_atoms": 0.09, "density_g_per_cm3": 6.15, "volume_Å3_per_atom": 24.89, "magnetic_order": "none", "dimensions_of_bonding": 3, "is_polar": false, "nearest_neighbours_Å": {"La–C": 2.75, "La–Se": 3.11}, "neighbours": {"La": "3 C at 2.75 Å, 3 Se at 3.11 Å and 3 La at 3.74 Å [LaC₃Se₃ octahedron, angles 81 to 95°]", "C": "6 La at 2.75 Å", "Se": "6 La at 3.11 Å"}, "lowest_mixture_of_other_formulas": [{"formula": "La6CSe5", "space_group": "C2/m", "share_of_atoms": 0.429, "formation_energy_eV_per_atom": -1.937, "structure_is_by_analogy": true}, {"formula": "La2C2Se", "space_group": "C2/c", "share_of_atoms": 0.357, "formation_energy_eV_per_atom": -1.148, "structure_is_from": "Alexandria"}, {"formula": "La2C", "space_group": "R-3m", "share_of_atoms": 0.214, "formation_energy_eV_per_atom": -0.223, "structure_is_by_analogy": true}], "energy_above_that_mixture_meV_per_atom": 57}, "notes_on_the_results": {"notes": ["The states at the Fermi level are averaged over about 0.1 eV. Its bands overlap so little that this average may be what gives it most of them, so they and the Sommerfeld coefficient are only rough.", "Through its 3 C and 3 Se, La shares edges with 12 La, and corners with 6 La (La–C/Se–La 180°).", "The formation energy is relative to double hcp La, graphite and trigonal Se.", "No lower state came from starting with parallel spins.", "Any gap is under 0.05 eV, as the valence and conduction bands touch or nearly do. They are at most 0.03 eV apart.", "Its bands, in r²SCAN, touch or overlap only slightly, and that functional can close a real gap."]}, "run_times": {"relaxation_and_ground_state": ["The learned potential PET-MAD, first guess at the structure, which DFT may not use (4 atoms): 12 s on 4 vCPUs (AMD EPYC).", "r²SCAN single point, 4 runs (4 atoms): from 6 s (108 k-points, spin-polarised) to 8 s (392 k-points, spin-polarised, light settings) on 4 vCPUs (AMD EPYC), summing to 27 s.", "r²SCAN relaxation (4 atoms, 400 k-points, 5 steps): 12 s on 4 vCPUs (AMD EPYC).", "r²SCAN relaxation (4 atoms, 2,704 k-points, 4 steps): 15 s on 16 vCPUs (AMD EPYC).", "r²SCAN single point with band energies, 2 runs (4 atoms, 500 k-points): 8 s (bands at 5 k-points) and 18 s (bands at 213 k-points) on 4 vCPUs (AMD EPYC).", "r²SCAN single point with band energies (4 atoms, 500 k-points, bands at 836 k-points): 6 s on 16 vCPUs (AMD EPYC).", "Together these used 11 vCPU-minutes."]}}